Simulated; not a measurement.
{"formula": "Ga13Sn3", "space_group": "Amm2", "property": "electric field gradients and quadrupole couplings", "method": {"name": "r²SCAN", "program": "dft", "known_error": "In our tests on 74 crystals, 83 quadrupole couplings of various elements lay typically 10% from the measured ones, and within 25% four times in five, though small ones can be far off."}, "notes": ["The gradients are for atoms at rest. Vzz is the tensor's principal value of largest size. A coupling is the size of eQVzz/h, for the isotope's tabulated quadrupole moment Q (Stone, IAEA, INDC(NDS)-0833, 2021). A site's number counts its element's sites in the structure's order.", "Spin–orbit coupling is left out, which can move the gradients at and beside Sn. In our tests it moved some heavy elements' by next to nothing, and Bi's in Bi₂Se₃ by over half.", "The remaining notes are on the crystal's structure and ground state.", "r²SCAN puts grey tin, the reference for Sn, about 0.1 eV per atom too far below white tin, the metal (against the real difference in Mehl et al., arXiv:2010.07168). So a metal's formation energy can be about 0.1 eV too high for each Sn atom, as our fit to measured intermetallics also finds, with a wide scatter. That changes its energy above the hull only where elemental Sn is a competing phase."], "caution": "Some of these results are doubtful; see the notes after them.", "values": {"sites": {"Ga1": {"Vzz_1e21_V_per_m2": -0.76, "asymmetry": 0.87, "Vzz_axis": "along a", "isotope": "69Ga", "quadrupole_coupling_size_MHz": 3.14, "highest_NQR_line_MHz": 1.76}, "Ga2": {"Vzz_1e21_V_per_m2": -1.04, "asymmetry": 0.87, "Vzz_axis": "along a", "isotope": "69Ga", "quadrupole_coupling_size_MHz": 4.3, "highest_NQR_line_MHz": 2.4}, "Ga3": {"Vzz_1e21_V_per_m2": 5.26, "asymmetry": 0.93, "Vzz_axis": "along c", "isotope": "69Ga", "quadrupole_coupling_size_MHz": 21.7, "highest_NQR_line_MHz": 12.3}, "Ga4": {"Vzz_1e21_V_per_m2": -1.35, "asymmetry": 0.15, "Vzz_axis": "at 21° to its shortest bond (to Ga)", "isotope": "69Ga", "quadrupole_coupling_size_MHz": 5.6, "highest_NQR_line_MHz": 2.81}, "Ga5": {"Vzz_1e21_V_per_m2": 1.7, "asymmetry": 0.29, "Vzz_axis": "towards a neighbouring Ga", "isotope": "69Ga", "quadrupole_coupling_size_MHz": 7.01, "highest_NQR_line_MHz": 3.56}, "Ga6": {"Vzz_1e21_V_per_m2": -2.56, "asymmetry": 0.66, "Vzz_axis": "along a", "isotope": "69Ga", "quadrupole_coupling_size_MHz": 10.6, "highest_NQR_line_MHz": 5.65}, "Ga7": {"Vzz_1e21_V_per_m2": -3.65, "asymmetry": 0.82, "Vzz_axis": "at 29° to its shortest bond (to Ga)", "isotope": "69Ga", "quadrupole_coupling_size_MHz": 15.1, "highest_NQR_line_MHz": 8.35}, "Sn1": {"Vzz_1e21_V_per_m2": 6.77, "asymmetry": 0.03}, "Sn2": {"Vzz_1e21_V_per_m2": 3.87, "asymmetry": 0.64}}}, "structure": {"cell": {"a": 7.664, "b": 7.587, "c": 11.152}, "sites": [["Ga", "2a", 0, 0, -0.0825], ["Ga", "2a", 0, 0, 0.4329], ["Ga", "2b", 0.5, 0, 0.5], ["Ga", "4c", 0.2012, 0, 0.2342], ["Ga", "4d", 0, 0.2367, 0.1063], ["Ga", "4e", 0.5, 0.2196, 0.2608], ["Ga", "8f", 0.2602, 0.2515, 0.9379], ["Sn", "2b", 0.5, 0, 0.048], ["Sn", "4c", 0.2426, 0, 0.7114]], "relaxed_in": "r²SCAN", "starting_structure": "a calculated one from the Alexandria database"}, "ground_state": {"method": "r²SCAN", "program": "dft", "energy_above_hull_meV_per_atom": 143, "magnetic_order": "none"}, "notes_on_the_results": {"notes": ["At Ga1, a coarser mesh of k-points changes the gradient by 16%.", "At Ga2, a coarser mesh of k-points changes the gradient by 12%.", "At Ga5, a coarser mesh of k-points changes the gradient by 11%.", "At Ga6, a coarser mesh of k-points changes the gradient by 9%.", "By Löwdin's projections, Ga3's p orbital along the axis of Vzz holds 0.53 electrons, and the two across it 0.64 each on average; Ga6's p orbital along the axis of Vzz holds 0.67 electrons, and the two across it 0.61 each on average; Ga7's p orbital along the axis of Vzz holds 0.66 electrons, and the two across it 0.60 each on average. These counts move charge from anions to cations, so they compare only between sites with like neighbours, and to about 0.03 electron. In our tests an imbalance of under 0.2 electron followed the gradient poorly.", "At Sn1 and Sn2, a coarser mesh of k-points may change the gradient by up to a quarter, or by 0.04 × 10²¹ V/m² where it is small.", "Where the asymmetry is near 1, Vzz's sign and axis say little.", "The remaining notes are on the crystal's structure and ground state.", "The crystal's relaxation moved far from the starting structure."]}, "run_times": {"this_property": ["r²SCAN single point with electric field gradients, 2 runs (16 atoms): 32 s (300 k-points) and 65 s (576 k-points) on 16 vCPUs (Intel Xeon).", "r²SCAN single point (16 atoms, 300 k-points): 65 s on 16 vCPUs (Intel Xeon).", "Together these used 43 vCPU-minutes."]}}